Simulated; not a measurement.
{"formula": "CsBr", "space_group": "Pm-3m", "property": "electronic permittivity and Born charges", "method": {"name": "HSE06 perturbation theory, with the ions held, on the structure from r²SCAN+rVV10", "program": "dft", "known_error": "In our tests of HSE06 on 19 crystals without moments, the electronic permittivity was typically 2% from the measured one, and at worst 35% too low."}, "notes": ["The indices and the reflectance, at normal incidence, hold well below the gap and above the vibrations, and the polarisability is by Clausius and Mossotti's relation.", "The structure's stability wasn't tested in HSE06.", "The remaining notes are on the crystal's structure and ground state.", "The gap of a halide in r²SCAN+rVV10 is typically 25 to 35% too narrow, by our tests."], "caution": "The crystal's structure or ground state is in some doubt; see the notes after the results.", "structure": {"cell": {"a": 4.261}, "sites": [["Cs", "1a", 0, 0, 0], ["Br", "1b", 0.5, 0.5, 0.5]], "relaxed_in": "r²SCAN+rVV10", "starting_structure": "a measured one from the Crystallography Open Database"}, "values": {"electronic_permittivity": 2.93, "refractive_index": 1.71, "principal_refractive_indices": [1.711, 1.711, 1.711], "birefringence": 0.0, "reflectance_below_the_gap": 0.069, "electronic_polarisability_Å3_per_formula_unit": 7.22, "electronic_permittivity_tensor": [[2.93, 0, 0], [0, 2.93, 0], [0, 0, 2.93]], "born_charges_e": [{"site": "Cs", "mean": 1.31}, {"site": "Br", "mean": -1.31}]}, "measured": ["The measured electronic permittivity is 2.83 (quoted by Buongiorno Nardelli et al., arXiv:cond-mat/9408044, 1994).", "The measured refractive index is 1.671, for light of 2,000 nm, at 27 °C, on a single crystal (quoted by Ballard et al., University of Michigan Report 2389-11-S, 1959).", "An index that is measured with visible or near-infrared light lies above its long-wavelength limit, and the more so the nearer the light is to the gap.", "Measured: electronic permittivity 2.78 (CsCl structure, 290 K).", "Measured: electronic permittivity 2.78 (square of refractive index).", "Measured: electronic permittivity 2.8 (CsCl type, infrared reflectivity oscillator fit).", "Measured: refractive index 1.669 (n infinity, electronic limit, no wavelength).", "Measured: refractive index 1.66 (typical value).", "Measured: refractive index 1.67 (at 3000 nm)."], "ground_state": {"method": "r²SCAN+rVV10", "program": "dft", "energy_above_hull_meV_per_atom": 0, "magnetic_order": "none"}, "notes_on_the_results": {"notes": ["The remaining notes are on the crystal's structure and ground state.", "Only estimates put some other structures of this formula higher, so one may still be lower. They rest on stored DFT results in the DFT code's r²SCAN, shifted by a fit to the scale of the DFT code's r²SCAN+rVV10. Only the shift depends on structures that a learned potential relaxed."]}, "run_times": {"this_property": ["HSE06 single point (2 atoms, 32 k-points): 5 s on 16 vCPUs (AMD EPYC).", "HSE06 DFPT permittivity and Born charges with their ground state (2 atoms, 32 k-points, 32-point k-mesh for the field's response in a reduced basis, 384-point k-mesh for the sum of the electric susceptibility, 3×3×3 k-mesh for the exact exchange in that response): 72 s on 16 vCPUs (AMD EPYC).", "Together these used 21 vCPU-minutes."]}}